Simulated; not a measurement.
{"formula": "Ti3TlC", "space_group": "Pm-3m", "property": "a calculation that gave no result", "of": {"calculation": "magnetocrystalline anisotropy", "settings": {"functional": "r2SCAN", "self-consistent": false}}, "method": {"name": "magnetocrystalline anisotropy, for the crystal as relaxed in r²SCAN", "program": "dft"}, "caution": "The crystal's structure or ground state is in some doubt; see the notes after the results.", "structure": {"cell": {"a": 4.242}, "sites": [["Ti", "3c", 0, 0.5, 0.5], ["Tl", "1a", 0, 0, 0], ["C", "1b", 0.5, 0.5, 0.5]], "relaxed_in": "r²SCAN", "starting_structure": "a calculated one from the Materials Project"}, "ground_state": {"method": "r²SCAN", "program": "dft", "energy_above_hull_meV_per_atom": 15, "magnetic_order": "antiferromagnetic"}, "notes_on_the_results": {"notes": ["The anisotropy is not settled, since the spins' response to spin–orbit coupling could not be solved.", "The remaining notes are on the crystal's structure and ground state.", "DFT often gives a metal weak moments that the real one lacks, so this one's may not be real."]}, "run_times": {"this_calculation": ["r²SCAN single point with force-theorem magnetic anisotropy, stopped by an error (10 atoms, 405 k-points, spin-polarised): 36 s on 16 vCPUs (AMD EPYC)."]}}